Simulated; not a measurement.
{"formula": "Sr2Au9Zn3", "space_group": "C222", "property": "plasma frequency and Fermi velocity", "method": {"name": "r²SCAN", "program": "The DFT code and BoltzTraP2 26.3.1", "known_error": "In our tests on 28 metals, its plasma frequencies missed the measured ones by 13% in the median and were mostly too high, most of all in the magnets Fe and FeSn, at 1.7 and 2.6 times the measured."}, "notes": ["BoltzTraP2 interpolated the bands from 2496 irreducible k-points. The sums over the Fermi surface are at 300 K, without spin–orbit coupling. The plasma frequency is Drude's, unscreened. All electrons are taken to have one mean free path λ, which isn't calculated. Correlations that make electrons heavier are left out."], "structure": {"cell": {"a": 5.327, "b": 10.14, "c": 10.035}, "sites": [["Sr", "4k", 0.25, 0.25, 0.2442], ["Au", "2a", 0, 0, 0], ["Au", "4k", 0.25, 0.25, 0.5476], ["Au", "4k", 0.25, 0.25, 0.9387], ["Au", "8l", 0.2471, 0.4482, 0.7407], ["Zn", "2b", 0, 0.5, 0], ["Zn", "2c", 0.5, 0, 0.5], ["Zn", "2d", 0, 0, 0.5]], "relaxed_in": "r²SCAN", "starting_structure": "a calculated one, made by putting other elements into a structure from the Materials Project or the Crystallography Open Database and relaxing it with the learned potential PET-OMat"}, "values": {"plasma_frequency_eV": 4.83, "rms_fermi_velocity_1e5_m_per_s": 8.45, "resistivity_times_mean_free_path_1e-16_ohm_m2": 19.1, "lowest_plasma_frequency_eV": 4.74, "highest_plasma_frequency_eV": 4.9, "resistivity_times_mean_free_path_along_best_axis_1e-16_ohm_m2": 18.9, "resistivity_times_mean_free_path_along_worst_axis_1e-16_ohm_m2": 19.3}, "ground_state": {"method": "r²SCAN", "program": "dft", "energy_above_hull_meV_per_atom": 16, "magnetic_order": "none"}, "notes_on_the_results": {"notes": ["The plasma frequency is 4.90 eV along b, 4.84 along c and 4.74 along a, with a root mean square of 4.83. On their own k-mesh, these sums have 0.24 states per eV and atom at the Fermi level.", "The resistivity times λ is 18.9 × 10⁻¹⁶ Ω m² along b, 19.1 along c and 19.3 along a, with a harmonic mean of 19.1."]}, "run_times": {"this_property": ["r²SCAN single point with band energies, 13 runs (14 atoms, 180 k-points): from 15 s (bands at 65 k-points) to 1.8 min (bands at 624 k-points) on 16 vCPUs, summing to 16 min.", "BoltzTraP2, band interpolation and Boltzmann transport, 5 runs (14 atoms, 6 bands): from 4 s (65 irreducible k-points) to 41 s (2,496 irreducible k-points) on 4 vCPUs (AMD EPYC), summing to 65 s.", "Together these used 4.2 vCPU-hours."]}}